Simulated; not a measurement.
{"formula": "Rb2PaMoO6", "space_group": "I4/mmm", "property": "effective masses", "method": {"name": "r²SCAN without spin–orbit coupling or phonons, as the bare bands' conductivity masses, averaged over each edge's carriers at 300 K", "program": "The DFT code and BoltzTraP2 26.3.1", "known_error": "We have no test on magnets or on bands as narrow as its holes', whose masses depend strongly on the functional, and whose real carriers often hop as small polarons."}, "notes": ["A carrier's mass is the harmonic mean over directions.", "The distance to the next band is the least at one k-point, among the states within 0.1 eV of the edge.", "The masses are averaged over magnetic domains.", "The moments are held in their order, which a real crystal may have lost at 300 K. Another order, even of nearly the same energy, can halve or double a heavy mass.", "Values are capped at 50 mₑ. A heavier mass is only rough, and the interpolation's noise can make it far too light.", "In reality an actinide's 5f bands are much changed by spin–orbit coupling and by correlation, which are left out, so the figures for any edge that is made of them are only a rough guide.", "The remaining notes are on the crystal's structure and ground state.", "Few compounds of Pa have been made, so a missing competing phase is likelier than usual.", "r²SCAN can choose the wrong magnetic order, or give one to a crystal that really has none."], "caution": "Some of these results are doubtful; see the notes after them.", "values": {"electron_mass_mₑ": 1.5, "electron_masses_by_direction_mₑ": {"in the ab plane": 1.9, "along c": 1.1}, "electron_density_of_states_mass_mₑ": 2.9, "effective_density_of_conduction_states_at_300_K_per_cm3": 1.3e+20, "distance_to_the_next_conduction_band_of_its_spin_eV": 0.1, "hole_mass_mₑ": 4.8, "hole_masses_by_direction_mₑ": {"in the ab plane": 3.2, "along c": "over 50"}, "hole_density_of_states_mass_mₑ": 11, "effective_density_of_valence_states_at_300_K_per_cm3": 8.8e+20, "distance_to_the_next_valence_band_of_its_spin_eV": 1.87}, "structure": {"cell": {"a": 5.917, "c": 8.457}, "sites": [["Rb", "4d", 0, 0.5, 0.25], ["Pa", "2a", 0, 0, 0], ["Mo", "2b", 0, 0, 0.5], ["O", "4e", 0, 0, 0.2778], ["O", "8h", 0.2549, 0.2549, 0]], "relaxed_in": "r²SCAN", "starting_structure": "a calculated one from the Alexandria database"}, "ground_state": {"method": "r²SCAN", "program": "dft", "energy_above_hull_meV_per_atom": 93, "magnetic_order": "antiferromagnetic"}, "notes_on_the_results": {"notes": ["Holes: 3.23 mₑ in the ab plane and 660 along c, with a harmonic mean of 4.83. Their density-of-states mass, with all bands and valleys, is 10.7 mₑ. At the edge's own wavevector, the next band of its spin lies 2.12 eV lower. Among the states within 0.1 eV of the edge, that vertical distance falls to about 1.87 eV.", "The gap of these bands, 0.48 eV, is well under HSE06's, 1.69, but HSE06 can overstate the gaps of such compounds, so either may be the nearer.", "The real crystal may be a metal, without these band edges.", "The magnetic cell is twice as large as the crystal's primitive cell. That folds the bands, so the next band can be the same one, brought from another wavevector.", "The remaining notes are on the crystal's structure and ground state.", "Without a U, the gap in r²SCAN of a compound with moments on an open d shell can be several times too narrow."]}, "run_times": {"this_property": ["r²SCAN single point with band energies, 5 runs (20 atoms, 150 k-points, spin-polarised): from 35 s (bands at 320 k-points) to 60 s (bands at 253 k-points) on 16 vCPUs, summing to 4.1 min.", "BoltzTraP2, band interpolation and Boltzmann transport (20 atoms, 8 bands, 511 irreducible k-points): 5 s on 4 vCPUs (AMD EPYC).", "Together these used 66 vCPU-minutes."]}}